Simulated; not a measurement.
{"formula": "Ca2LaZn4", "space_group": "Immm", "property": "plasma frequency and Fermi velocity", "method": {"name": "r²SCAN", "program": "The DFT code and BoltzTraP2 26.3.1", "known_error": "In our tests on 28 metals, its plasma frequencies missed the measured ones by 13% in the median and were mostly too high, most of all in the magnets Fe and FeSn, at 1.7 and 2.6 times the measured."}, "notes": ["BoltzTraP2 interpolated the bands from 4293 irreducible k-points. The sums over the Fermi surface are at 300 K, without spin–orbit coupling. The plasma frequency is Drude's, unscreened. All electrons are taken to have one mean free path λ, which isn't calculated. Correlations that make electrons heavier are left out."], "values": {"plasma_frequency_eV": 3.61, "rms_fermi_velocity_1e5_m_per_s": 4.15, "resistivity_times_mean_free_path_1e-16_ohm_m2": 16.8, "lowest_plasma_frequency_eV": 2.58, "highest_plasma_frequency_eV": 4.52, "resistivity_times_mean_free_path_along_best_axis_1e-16_ohm_m2": 11.1, "resistivity_times_mean_free_path_along_worst_axis_1e-16_ohm_m2": 34.2}, "structure": {"cell": {"a": 3.987, "b": 4.519, "c": 19.298}, "sites": [["Ca", "4i", 0, 0, 0.312], ["La", "2b", 0, 0.5, 0.5], ["Zn", "4i", 0, 0, 0.1346], ["Zn", "4j", 0.5, 0, 0.4337]], "relaxed_in": "r²SCAN", "starting_structure": "a calculated one from the Alexandria database"}, "ground_state": {"method": "r²SCAN", "program": "dft", "energy_above_hull_meV_per_atom": 18, "magnetic_order": "none"}, "notes_on_the_results": {"notes": ["The plasma frequency is 4.52 eV along a, 3.48 along b and 2.58 along c, with a root mean square of 3.61. On their own k-mesh, these sums have 0.72 states per eV and atom at the Fermi level.", "The resistivity times λ is 11.1 × 10⁻¹⁶ Ω m² along a, 17.1 along b and 34.2 along c, with a harmonic mean of 16.8."]}, "run_times": {"this_property": ["r²SCAN single point with band energies (7 atoms, 240 k-points, bands at 82 k-points): 28 s on 4 vCPUs (AMD EPYC).", "r²SCAN single point with band energies, 9 runs (7 atoms, 240 k-points): from 11 s (bands at 214 k-points) to 36 s (bands at 2,146 k-points) on 16 vCPUs (AMD EPYC), summing to 3.2 min.", "BoltzTraP2, band interpolation and Boltzmann transport, 4 runs (7 atoms, 7 bands): from 6 s (82 irreducible k-points) to 15 s (1,449 irreducible k-points) on 4 vCPUs (AMD EPYC), summing to 35 s.", "BoltzTraP2, band interpolation and Boltzmann transport (7 atoms, 7 bands, 4,293 irreducible k-points): 97 s on 32 vCPUs (AMD EPYC).", "Together these used 1.8 vCPU-hours."]}}